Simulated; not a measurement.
{"formula": "CsKRe2O8", "space_group": "R-3m", "property": "refractive index and optical absorption", "method": {"name": "r²SCAN by independent particles, moved to HSE06's gap, without excitons, local fields, phonons or spin–orbit coupling", "program": "dft", "known_error": "In our tests on 54 crystals with direct gaps over 1.2 eV, it missed the refractive index measured below the gap by 3% on average, while Abbe numbers were about a quarter too high, and absorption near the edge was often only half the measured."}, "notes": ["If p, d or f levels of Re form a band edge, spin–orbit coupling mixes them, which can brighten a weak or forbidden transition, though not one that parity forbids.", "The onsets share the error of HSE06's gap. In our tests on 35 oxides of early transition metals to which it gave over 4 eV, HSE06's gap was always wider than the measured one, mostly an edge of absorption, by 1.0 eV on average.", "Coordinates of k are in the reciprocal axes of the conventional cell.", "The remaining notes are on the crystal's structure and ground state.", "The gap in r²SCAN is typically 20 to 30% too narrow, by our tests."], "values": {"refractive_index_at_long_wavelengths": 1.79, "electronic_permittivity": 3.19, "refractive_index_at_589_nm": 1.82, "refractive_index_at_589_nm_by_polarisation": {"across c": 1.82, "along c": 1.81}, "birefringence_at_long_wavelengths": 0.007, "birefringence_at_589_nm": 0.008, "abbe_number": 34, "onset_of_direct_absorption_at_1_per_μm_eV": 6.05, "onset_above_band_gap_eV": 0.1, "onset_of_direct_absorption_at_10_per_μm_eV": 6.05, "direct_absorption_at_589_nm_per_μm": 0, "efficiency_of_an_ideal_solar_cell_0.5_μm_thick_by_direct_absorption_percent": 0.0}, "structure": {"cell": {"a": 6.143, "c": 21.232}, "sites": [["Cs", "3a", 0, 0, 0], ["K", "3b", 0, 0, 0.5], ["Re", "6c", 0, 0, 0.2318], ["O", "6c", 0, 0, 0.1501], ["O", "18h", 0.1532, 0.8468, 0.2588]], "relaxed_in": "r²SCAN", "starting_structure": "a calculated one from the Alexandria database"}, "ground_state": {"method": "r²SCAN", "program": "dft", "energy_above_hull_meV_per_atom": 25, "magnetic_order": "none"}, "notes_on_the_results": {"notes": ["Every transition is moved up by 1.09 eV, which makes the least direct gap 6.05 eV, as in HSE06. The band gap in HSE06 is 5.95 eV, and without phonons nothing is absorbed between the two.", "The transition across r²SCAN's least direct gap, at a point near k = (0.17, 0, 1.26), is weak: its Kane energy 2|p|²/m is 0.32 eV, as a mean over polarisations (0.48 across c and 0.00 along c). The first transition at that point whose mean Kane energy is 1 eV or more lies 0.08 eV higher. But absorption is strong just above that gap, so the transition across the least direct gap doesn't describe the edge.", "Up to 13 eV, the mean ε₂, smoothed by 0.1 eV, has peaks of 8.2 at 6.4 eV, 5.0 at 8.6 eV, 5.3 at 10.5 eV and 5.0 at 11.9 eV.", "The remaining notes are on the crystal's structure and ground state.", "The crystal's relaxation began in space group C2/m with 12 atoms in the primitive cell, and ended within 0.03 Å of the higher symmetry of space group R-3m."]}, "run_times": {"this_property": ["HSE06 single point with band energies (12 atoms, 3×3×3 k-mesh, bands at 9 k-points): 9 s on 16 vCPUs (AMD EPYC).", "r²SCAN single point with independent-particle optics (12 atoms, 72 k-points, 36-point k-mesh for the optics, 104 bands, k·p interpolation between the k-points): 54 s on 4 vCPUs (Intel Xeon).", "r²SCAN single point with independent-particle optics (12 atoms, 72 k-points, 1 k-point for the optics, 38 empty bands): 24 s on 4 vCPUs (Intel Xeon).", "Together these used 7.6 vCPU-minutes."]}}